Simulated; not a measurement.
{"formula": "KCu2FeCl6", "space_group": "P-1", "property": "magnetic ground state among collinear orders", "method": {"name": "r²SCAN+U+rVV10 (U = 2.5 eV on Fe)", "program": "dft", "known_error": "On oxides and halides with a U in our tests, it told rightly whether a magnet has a net moment or is an antiferromagnet in 158 of 184, missed measured ordered moments by 0.3 μB on average, and gave an order to 10 of 11 that really have none. Its competing phases and elements may have used any of our builds. Put on one zero, their energies agreed within 0.13 meV per atom in nine of ten, but about one magnetic run in fifty ended in another state."}, "notes": ["The moments are spins alone, and a site's is that within a sphere whose radius is about 0.4 of its atom's shortest bond.", "A label such as Cu1 counts that element's sites, in the structure's order.", "r²SCAN binds monovalent Cu in halides too weakly against divalent Cu and the metal, by 0.3 to 0.5 eV for each Cu atom in our tests against measurement. So it makes the real CuCl, CuBr and CuI unstable, and halides with less Cu too stable.", "With a U, an order of the d orbitals can distort a crystal far more than it really does."], "caution": "Some of these results are doubtful; see the notes after them.", "values": {"magnetic_order": "ferromagnetic", "kind_of_order_is_decided_in_this_method": false, "net_moment_μB_per_formula_unit": 5.0, "magnetisation_T": 0.26, "site_moments_μB": {"Cu1": 0.46, "Cu2": 0.22, "Fe": 3.57, "Cl4": 0.1, "Cl3": 0.04, "Cl1": 0.06, "Cl2": 0.05, "Cl6": 0.09, "Cl5": 0.12}, "spin_polarisation_at_fermi_level_percent": -100, "whole_band_gap_of_the_insulating_spin_eV": 3.8, "list_of_orders": [{"order": "parallel spins", "energy_meV_per_magnetic_atom": 0}, {"order": "spins opposed in none of the Cu1–Fe pairs at 3.38 Å, all of the Cu1–Cu1 pairs at 3.54 Å, none at 5.78 Å and all at 6.26 Å", "energy_meV_per_magnetic_atom": 1.1}, {"order": "spins opposed in none of the Cu1–Fe pairs at 3.38 Å, all of the Cu1–Cu1 pairs at 3.54 Å, none at 5.78 Å and none at 6.26 Å", "energy_meV_per_magnetic_atom": 1.2}, {"order": "spins opposed in all of the Cu1–Fe pairs at 3.38 Å, none of the Cu1–Cu1 pairs at 3.54 Å, none at 5.78 Å and none at 6.26 Å", "energy_meV_per_magnetic_atom": 3.0}]}, "structure": {"cell": {"a": 7.059, "b": 7.867, "c": 9.06, "alpha": 112.29, "beta": 97.44, "gamma": 102}, "sites": [["K", "2i", 0.0504, 0.3539, 0.2274], ["Cu", "2i", 0.4821, 0.0665, 0.3339], ["Cu", "2i", 0.4843, 0.3354, 0.0651], ["Fe", "2i", 0.1294, 0.1239, 0.7012], ["Cl", "2i", 0.0386, 0.7781, 0.4878], ["Cl", "2i", 0.1385, 0.9375, 0.1749], ["Cl", "2i", 0.2426, 0.46, 0.9484], ["Cl", "2i", 0.344, 0.0313, 0.8762], ["Cl", "2i", 0.4599, 0.1931, 0.6161], ["Cl", "2i", 0.4729, 0.6451, 0.6806]], "relaxed_in": "r²SCAN+U+rVV10 (U = 2.5 eV on Fe)", "starting_structure": "a calculated one from the Alexandria database"}, "ground_state": {"method": "r²SCAN+U+rVV10", "program": "dft", "energy_above_hull_meV_per_atom": 34}, "notes_on_the_results": {"notes": ["By their coarse meshes of k-points, the list's energies can be several meV off.", "The polarisation is averaged over about 0.1 eV, and is negative since it favours the minority spin.", "The crystal's relaxation moved far from the starting structure.", "The crystal's relaxation began in space group C2/c with 20 atoms in the primitive cell, and didn't keep that symmetry.", "The magnetic order is undecided, since the lowest states are too close to rank with confidence. One of them has opposed spins and no net moment, and the values are for another.", "This is the lowest state found from 42 collinear starts. The list's distances and energies, per magnetic atom, are from rougher runs with fewer k-points, on the structure relaxed from parallel spins. With the full k-points, and relaxed only where that promised a gain, the best other state lies 1.1 meV per magnetic atom higher. The gap depends on the order: in r²SCAN+U+rVV10 and on the same k-points, another state, with opposed spins and no net moment, has a gap of 0.21 eV. The list leaves out further states, from +1.5 up. The atoms that count as magnetic here are half of the Cu and all of the Fe.", "The electrons with a U may settle in several states, and this is the lowest that a search found in this cell. The orbitals with a U have less symmetry than the starting structure, and the atoms were free to follow.", "It is a half-metal, with its gap in the majority spin.", "The crystal comes out as a metal with its U, which suits insulators: a U favours moments, and an order of charges or orbitals that would open a gap can be missed."]}}